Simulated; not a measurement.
{"material": "amorphous Hf₅₁Zr₂₄Si₁₄Ta₁₁ oxide", "family": "amorphous high-κ oxides", "design": {"base": "Hf", "second": "Zr", "second_percent": 24, "third": "Si", "third_percent": 14, "fourth": "Ta", "fourth_percent": 11, "nitrogen": 0}, "nominal_atomic_percent": {"Hf": 16.69, "O": 67.27, "Si": 4.58, "Ta": 3.6, "Zr": 7.86}, "method": "One cell of this glass, which learned potentials quenched from the melt and DFT then relaxed. One cell's values scatter about the glass's. Springs kept the hot anions from pairing. So fast a quench leaves more disorder than a real glass has, and the composition may really crystallise or unmix. VASP then calculated the cells in r²SCAN+rVV10 at one k-point, without spin. A cell counts as relaxed if no force is over 0.15 eV/Å. A learned potential proposes how the ions follow a strain or a field, and directions in which it slides are pinned. That can leave one cell's modulus a fifth too high. The moduli are Voigt's averages, an upper bound. Neighbours are counted within 1.32 times the cation's usual distance to its three nearest anions, and their means are over the cations. The mean bond length averages each kind of bond's median. The formation energy is from the elements' crystals and molecules, whose runs had their own cutoff and k-meshes, with no correction. The electrons' responses are plain r²SCAN's. The spectrum is of independent electrons on a finer mesh, with the empty bands raised by HSE06's shift. Tauc's line is fitted where α is 30,000 to 200,000 per cm, and no gap is given where it ends well below the cells' lowest transitions. The index is at 633 nm, from ε∞ in a finite field, with that spectrum's dispersion.", "check_against_measurements": {"summary": "Against measurements on dense films and bulk glasses of oxides and oxynitrides, this method's mean error, and its root-mean-square error in a change, were: density 1% low and 5% (45 cases); Young's modulus 18% low and 21% (29 cases); index 1% high and 3% (34 cases); dielectric constant κ 3% low and 37% (76 cases); Tauc gap 13% low and 23% (31 cases, and 1 with no value). Over amorphous materials of all sorts, they were 1% high and 2% for 50 bond lengths, and 1% high and 13% for 53 coordination numbers. No formation energy or thermal conductivity was compared.", "properties": {"density": {"bar": "met", "least_change_taken_as_resolved": "12%"}, "Young's modulus": {"bar": "missed, with an error in a change of 21% (23% among films), against a bar of 11% and 64% for predicting no change", "least_change_taken_as_resolved": "26%"}, "refractive index": {"bar": "missed, with an error in a change of 4.1% among films, against a bar of 3.5% and 19% for predicting no change", "least_change_taken_as_resolved": "7%"}, "dielectric constant κ": {"bar": "missed, with an error in a change of 37% (45% among films), against a bar of 15% and 90% for predicting no change", "least_change_taken_as_resolved": "57%"}, "Tauc gap": {"bar": "missed, with an error in a change of 23%, against a bar of 9% and 39% for predicting no change", "least_change_taken_as_resolved": "26%"}, "mean bond length": {"bar": "missed, with an error in a change of 2.7% among films, against a bar of 2% and 22% for predicting no change", "least_change_taken_as_resolved": "4%"}, "mean coordination number": {"bar": "missed, with an error in a change of 13% (15% among films), against a bar of 10% and 69% for predicting no change", "least_change_taken_as_resolved": "17%"}}}, "atoms_in_the_cell": {"Hf": 17, "O": 70, "Si": 5, "Ta": 4, "Zr": 8}, "density_g_per_cm3": 7.277, "youngs_modulus_gpa": 143.247, "mean_coordination": 6.147, "mean_bond_length_angstrom": 2.055, "formation_energy_ev_per_atom": -3.52, "static_dielectric_constant": 17.285, "refractive_index": 2.039, "tauc_gap_ev": 5.299, "bulk_modulus_gpa": 95.066, "shear_modulus_gpa": 57.351, "electronic_dielectric_constant": 4.034, "hse06_gap_between_levels_at_gamma_ev": 4.965, "failures": [], "structure_from_the_learned_potential": {"cubic_cell_side_angstrom": 11.012, "positions_angstrom": {"Hf": [[10.039, 7.826, 2.808], [9.994, 1.784, 10.866], [10.63, 2.539, 5.006], [6.08, 1.453, 5.668], [4.038, 7.644, 8.358], [2.002, 0.523, 4.504], [8.698, 0.903, 7.913], [3.251, 3.352, 6.207], [1.471, 8.145, 5.276], [6.034, 4.706, 7.633], [6.587, 8.983, 2.43], [7.855, 0.956, 2.503], [4.243, 6.447, 5.405], [6.502, 7.181, 10.432], [0.768, 10.132, 8.079], [9.344, 9.621, 10.517], [9.922, 7.358, 7.873]], "O": [[5.428, 7.855, 6.495], [5.385, 3.31, 6.082], [9.904, 10.259, 7.22], [2.029, 8.68, 0.594], [6.005, 6.466, 8.55], [6.447, 6.947, 1.661], [1.612, 2.482, 5.221], [6.68, 1.661, 7.791], [8.996, 2.552, 9.166], [1.952, 0.807, 8.452], [0.616, 6.473, 11.011], [7.842, 10.615, 9.358], [8.324, 2.35, 1.014], [4.045, 2.323, 8.199], [6.251, 1.669, 10.508], [5.881, 3.619, 9.263], [3.128, 7.346, 4.04], [2.353, 1.367, 2.738], [7.357, 8.909, 0.314], [2.199, 9.626, 3.593], [10.564, 8.802, 4.552], [9.879, 8.314, 0.943], [5.903, 5.905, 4.357], [7.619, 5.446, 10.592], [7.835, 4.524, 6.859], [6.449, 1.515, 3.776], [10.26, 5.608, 8.729], [6.385, 10.87, 1.537], [8.327, 10.19, 3.305], [0.28, 8.753, 9.636], [0.49, 2.741, 9.747], [9.881, 4.137, 0.258], [3.043, 6.317, 1.851], [9.192, 2.251, 3.538], [4.718, 6.3, 10.758], [8.064, 7.677, 3.446], [5.344, 8.747, 9.641], [10.971, 0.542, 4.635], [1.897, 10.331, 6.238], [2.307, 3.905, 1.788], [10.289, 1.961, 6.998], [5.465, 10.513, 6.387], [8.589, 5.016, 4.288], [8.116, 0.882, 5.902], [4.558, 8.865, 1.844], [0.153, 4.055, 3.533], [0.218, 2.23, 1.424], [4.9, 0.336, 9.108], [5.765, 9.083, 4.222], [2.525, 1.851, 0.128], [8.769, 7.71, 9.521], [2.959, 4.241, 10.035], [3.77, 1.297, 5.664], [2.976, 7.571, 6.57], [0.93, 6.259, 5.113], [9.064, 6.725, 6.271], [9.478, 5.979, 2.032], [1.714, 3.553, 7.694], [3.002, 9.437, 8.38], [0.946, 7.32, 2.777], [9.289, 0.088, 0.847], [0.509, 8.254, 7.139], [2.49, 7.129, 9.446], [5.091, 3.901, 1.049], [10.404, 0.198, 9.501], [3.22, 4.71, 4.698], [10.267, 4.31, 6.142], [7.442, 4.328, 2.121], [7.736, 9.169, 6.018], [4.137, 5.268, 7.1]], "Si": [[5.578, 1.928, 8.997], [1.393, 7.752, 10.427], [8.915, 5.18, 5.856], [6.151, 9.118, 5.788], [1.861, 2.333, 1.563]], "Ta": [[2.858, 8.327, 2.282], [2.337, 2.559, 9.351], [3.686, 5.004, 0.582], [7.243, 5.955, 3.107]], "Zr": [[9.248, 10.213, 5.192], [1.701, 5.437, 3.474], [9.691, 6.097, 10.909], [6.179, 10.476, 10.505], [10.581, 3.629, 8.144], [6.891, 3.625, 0.193], [9.577, 3.851, 2.273], [3.662, 0.037, 7.474]]}}, "structure_relaxed_by_dft": {"cubic_cell_side_angstrom": 10.946, "positions_angstrom": {"Hf": [[10.157, 7.54, 2.991], [9.949, 1.691, 10.825], [10.603, 2.58, 5.029], [5.998, 1.48, 5.645], [4.052, 7.443, 8.363], [2.021, 0.551, 4.498], [8.581, 0.883, 7.901], [3.209, 3.388, 6.241], [1.466, 8.206, 5.277], [6.127, 4.715, 7.536], [6.574, 8.898, 2.457], [7.752, 0.972, 2.569], [4.226, 6.492, 5.339], [6.513, 7.198, 10.349], [0.768, 10.013, 8.103], [9.303, 9.509, 10.628], [9.641, 7.482, 7.795]], "O": [[5.297, 7.86, 6.581], [5.343, 3.352, 6.066], [9.812, 10.185, 7.235], [2.176, 8.561, 0.386], [6.222, 6.459, 8.434], [6.384, 6.84, 1.654], [1.638, 2.475, 5.259], [6.596, 1.622, 7.752], [8.808, 2.494, 9.219], [1.921, 0.785, 8.327], [0.662, 6.284, 10.929], [7.823, 10.6, 9.432], [8.302, 2.217, 1.035], [4.0, 2.356, 8.177], [6.157, 1.692, 10.472], [5.924, 3.637, 9.154], [2.976, 7.303, 4.004], [2.349, 1.432, 2.746], [7.301, 8.882, 0.403], [2.209, 9.607, 3.518], [10.55, 8.92, 4.417], [9.797, 8.09, 1.038], [5.915, 5.81, 4.395], [7.597, 5.487, 10.53], [8.02, 4.355, 6.915], [6.327, 1.613, 3.761], [10.056, 5.722, 8.666], [6.333, 10.82, 1.587], [8.097, 10.148, 3.44], [0.204, 8.585, 9.593], [0.396, 2.74, 9.649], [9.644, 4.069, 0.189], [3.295, 6.285, 1.861], [9.157, 2.203, 3.581], [4.601, 6.358, 10.365], [8.08, 7.572, 3.394], [5.343, 8.722, 9.538], [10.933, 0.582, 4.702], [1.892, 10.186, 6.164], [2.353, 3.94, 1.709], [10.099, 2.045, 7.006], [5.44, 10.452, 6.304], [8.57, 4.879, 4.293], [8.021, 0.866, 5.881], [4.589, 8.831, 1.801], [0.254, 3.988, 3.504], [0.217, 2.297, 1.412], [4.83, 0.346, 9.074], [5.701, 8.791, 4.269], [2.434, 1.806, 0.099], [8.601, 7.748, 9.536], [2.947, 4.174, 9.97], [3.753, 1.296, 5.684], [2.858, 7.444, 6.511], [0.45, 6.519, 4.534], [8.917, 6.687, 6.19], [9.485, 5.805, 2.068], [1.672, 3.595, 7.666], [2.915, 9.308, 8.352], [1.089, 7.267, 2.33], [9.337, 0.023, 1.01], [0.392, 8.18, 7.055], [2.34, 6.937, 9.185], [5.214, 4.001, 0.894], [10.408, 0.119, 9.532], [3.053, 4.807, 4.776], [10.4, 4.401, 6.134], [7.447, 4.227, 2.092], [7.712, 9.066, 6.105], [4.212, 5.365, 7.11]], "Si": [[5.509, 1.959, 8.959], [1.384, 7.577, 10.282], [8.969, 5.131, 5.827], [6.129, 9.023, 5.818], [1.866, 2.362, 1.54]], "Ta": [[2.843, 8.3, 2.177], [2.254, 2.547, 9.256], [3.772, 5.024, 0.477], [7.23, 5.853, 3.082]], "Zr": [[9.197, 10.202, 5.179], [1.753, 5.457, 3.292], [9.635, 6.114, 10.883], [6.097, 10.444, 10.502], [10.329, 3.714, 8.166], [7.085, 3.594, 0.092], [9.587, 3.742, 2.258], [3.654, 10.889, 7.458]]}}, "run_times": ["melt and quench on the learned potential PET-MAD-S 1.6 (with VASP's single points, to correct its pressure), 6 runs (97 to 104 atoms): 3,361 to 8,928 s each on 4 vCPUs (AMD EPYC, Intel Xeon).", "r²SCAN+rVV10 relaxation in VASP, 6 runs (97 to 104 atoms): 332 to 951 s each on 16 vCPUs (AMD EPYC, Intel Xeon).", "r²SCAN response to a field in VASP, 4 runs (97 to 104 atoms): 1,035 to 2,074 s each on 16 vCPUs (AMD EPYC, Intel Xeon).", "r²SCAN+rVV10 force constants in VASP, 4 runs (97 to 104 atoms): 663 to 933 s each on 16 vCPUs (AMD EPYC).", "r²SCAN+rVV10 elastic constants in VASP, 6 runs (97 to 104 atoms): 922 to 1,506 s each on 16 vCPUs (AMD EPYC, Intel Xeon).", "HSE06 levels in VASP, 4 runs (97 to 104 atoms): 197 to 296 s each on 16 vCPUs (AMD EPYC).", "r²SCAN optical spectrum in VASP, 4 runs (97 to 104 atoms): 537 to 1,154 s each on 16 vCPUs (AMD EPYC)."]}